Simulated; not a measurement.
{"formula": "TaRuAs", "space_group": "F-43m", "property": "point defect", "of": {"defect": "Te on As's site"}, "method": {"name": "HSE06 supercell at one k-point, with the atoms held where r²SCAN left them after a search in PBEsol, and corrected for its size", "program": "VASP 6.6.1, with our DFT code for the band gap and the permittivities, and pydefect 0.10.1 for the correction"}, "notes": ["Charges from +1 to −1 were calculated, in a supercell of 48 atoms whose images lie 10.3 Å apart. There, at one mean-value k-point, away from Γ, VASP relaxed ten defect structures with PBEsol, and then, with r²SCAN, the best at each charge that the defect held. A relaxation stops, often at its first step in the second functional, once it is predicted to gain under 4 meV more in the first or 8 meV in the second, and that gain is counted. One that runs out of steps may have up to 50 meV left. The size correction (after Kumagai and Oba) uses a static permittivity of 29.", "Only the nearest neighbours are listed, so longer bonds may be left out.", "A shallow level's depth isn't the hybrid's own, since the model takes its mass and permittivity from the study in r²SCAN."], "caution": "Some of these results are doubtful; see the notes after them.", "values": {"host_band_gap_eV": 1.33, "stable_charges": [1, 0], "transition_levels": [{"charges": "+1/0", "above_valence_band_eV": 1.33, "below_conduction_band_eV": 0.0, "kind": "shallow donor"}]}, "structure": {"cell": {"a": 5.934}, "sites": [["Ta", "4a", 0, 0, 0], ["Ru", "4c", 0.25, 0.25, 0.25], ["As", "4b", 0.5, 0.5, 0.5]], "relaxed_in": "r²SCAN", "starting_structure": "a calculated one from the Alexandria database"}, "ground_state": {"method": "r²SCAN", "program": "our DFT code", "energy_above_hull_meV_per_atom": 0, "magnetic_order": "none"}, "notes_on_the_results": {"notes": ["VASP then ran HSE06 on two of the defect's structures and on the perfect cell, with the atoms held. Those are the states that were stable in r²SCAN or might become so, and the hybrid hasn't tested any other charge. The valence-band top is the perfect cell's highest level, moved by r²SCAN's step from its k-point to the true top, and the gap of 1.3 eV is HSE06's by our DFT code. These values leave out spin–orbit coupling, which narrows the ground state's gap by 0.02 eV.", "As the Fermi level rises through the gap, the defect's charge goes from +1 to 0. (+1/0) is shallow: no deeper state of its electron was found, and a hydrogen-like model with a calculated band mass of 0.32 free-electron masses binds it by under 0.01 eV. No negative state was found to be stable in the gap.", "Counting from the valence-band top, the study from r²SCAN's energies, in the same gap, has (+1/0) shallow, under 0.01 eV from the conduction-band bottom by a hydrogen-like model.", "At a charge of +1, it has 4 Ru at 2.60 Å and 6 Ta at 3.02 Å, where As had 4 Ru at 2.57 Å and 6 Ta at 2.97 Å.", "This method can miss carriers that trap themselves on low-spin Co in its oxides, so it may miss one on Ru here, and a shallow level may in truth be deep. At a charge of −1 the extra electrons spread widely from each of the search's usual starting structures that settled in PBEsol, whose conduction band lies too low. So four distorted starting structures were relaxed again at a k-point where that band lies 0.45 eV higher. None gave a settled structure with those electrons localised in the gap. A DX centre isn't ruled out.", "The remaining notes are on the crystal's structure and ground state.", "At its size, the gap in r²SCAN is typically 20 to 40% too narrow, by our tests, and can be under half the real one."], "on_the_method": {"known_error": "Twenty donors' levels were 0.13 eV from measured ones on average, but the eight deeper than 0.1 eV were 0.3 off and the worst 1.2."}}, "run_times": {"this_property": ["Our DFT code, r²SCAN single point (3 atoms, 6×6×6 k-mesh): 5 s on 4 vCPUs (Intel Xeon).", "Our DFT code, HSE06 single point with band energies (3 atoms, 7×7×7 k-mesh, bands at 4 k-points): 38 s on 16 vCPUs (AMD EPYC).", "Our DFT code, r²SCAN single point with band energies (3 atoms, 7×7×7 k-mesh, bands at 4 k-points): 4 s on 4 vCPUs (AMD EPYC).", "Our DFT code, r²SCAN DFPT Γ-point phonons, permittivity and Born charges with their ground state (3 atoms, 432 k-points, further k-points of its own for the field's response): 23 s on 4 vCPUs (AMD EPYC).", "pydefect, finite-size charge corrections, 10 runs: 2 to 3 s each on 4 vCPUs, summing to 25 s.", "Its runs, timed or not, include those on the perfect crystal, and the semilocal search for the defect's structures."]}}